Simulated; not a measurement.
{"formula": "Mg3HgO4", "space_group": "Pmn2_1", "property": "lattice thermal conductivity", "of": {"temperature_K": 300}, "method": {"name": "the phonons' Boltzmann equation with three-phonon, four-phonon and isotope scattering, and wave-like tunnelling between branches, on forces from r²SCAN", "program": "The DFT code, phono3py 4.13 and FourPhonon 1.3, with our own scripts for the force constants", "known_error": "In our test of r²SCAN near 300 K on 44 crystals that are bonded in three dimensions, it lay typically 13% above single crystals' measured values and 50% above polycrystals', and one in ten was off by a factor of 2."}, "notes": ["Mg and Hg are ordered here on sites with like surroundings, over which a real sample may mix them at random. The conductivity is the ordered model's. Scattering by disorder is left out, so the disordered alloy's may be several times lower, above all where it mixes unlike masses.", "The conductivity is a mean over directions, for the perfect lattice as it is at 0 K, whether or not that survives to this temperature.", "The force constants were fitted to the forces in 86 randomly displaced supercells, with Born charges found by perturbation theory with r²SCAN.", "The strongest bonds set the cubic forces' share, which says little of a loosely held atom.", "The carriers' medians are weighted by the heat that each mode carries, and that of the free path needn't be the product of the other two. These medians follow whichever modes still carry the heat, so more scattering can raise them.", "Branches are counted from the lowest at each wavevector.", "The phonons' mesh has 441 wavevectors, and a listed mode's share of the heat is that of all its equivalent wavevectors together. The modes nearest Γ also stand for the longer waves that the mesh misses, so their shares, and those of the lowest frequencies, depend on the mesh.", "Tunnelling between branches is in the conductivity, and is left out of the shares of the heat and of the medians.", "Wavevectors q are in the reciprocal axes of the conventional cell.", "The values leave out spin–orbit coupling.", "The remaining notes are on the crystal's structure and ground state.", "The gap in r²SCAN is typically 20 to 30% too narrow, by our tests."], "values": {"conductivity_W_per_m_K": 11, "conductivity_by_axis_W_per_m_K": {"a": 11, "b": 8.7, "c": 14}, "isotopically_pure_conductivity_W_per_m_K": 11, "conductivity_in_100_nm_grains_W_per_m_K": 6.4, "conductivity_by_axis_within_one_100_nm_grain_W_per_m_K": {"a": 6.3, "b": 4.7, "c": 8.1}, "frequency_below_which_heat_is_carried_in_100_nm_grains_cm-1": {"50%": 172, "90%": 283}, "percent_of_heat_by_the_lowest_three_branches_in_100_nm_grains": 28, "lattice_thermal_diffusivity_mm2_per_s": 4.5, "isochoric_heat_capacity_MJ_per_m3_K": 2.44, "heat_carriers": {"median_free_path_nm": 50, "median_speed_km_per_s": 2.4, "median_lifetime_ps": 36, "percent_of_heat_capacity_that_carries_half_the_heat": 1.2}, "frequency_below_which_heat_is_carried_cm-1": {"50%": 49, "90%": 257}, "percent_of_heat_by_frequency_cm-1": {"0 to 50": 51, "50 to 100": 5, "100 to 150": 6, "150 to 200": 14, "200 to 250": 12, "250 to 300": 7, "300 to 350": 1, "over 350": 4}, "percent_of_heat_by_branch": {"1": 22, "2": 21, "3": 12, "4": 0, "5": 0, "6": 1, "7 to 48": 44}, "modes_that_carry_the_most_heat": [{"branch": 3, "at": "q = (0, 1/7, 0)", "equivalent_wavevectors": 2, "frequency_cm-1": 43, "speed_km_per_s": 4.2, "lifetime_ps": 93, "percent_of_heat": 3.0}, {"branch": 3, "at": "q = (1/7, 0, 0)", "equivalent_wavevectors": 2, "frequency_cm-1": 37, "speed_km_per_s": 4.3, "lifetime_ps": 92, "percent_of_heat": 2.5}, {"branch": 3, "at": "q = (0, 0, 1/9)", "equivalent_wavevectors": 2, "frequency_cm-1": 41, "speed_km_per_s": 5.2, "lifetime_ps": 66, "percent_of_heat": 2.5}, {"branch": 1, "at": "q = (1/7, 0, 1/9)", "equivalent_wavevectors": 4, "frequency_cm-1": 24, "speed_km_per_s": 2.3, "lifetime_ps": 180, "percent_of_heat": 2.5}, {"branch": 2, "at": "q = (0, 0, 1/9)", "equivalent_wavevectors": 2, "frequency_cm-1": 17, "speed_km_per_s": 2.4, "lifetime_ps": 310, "percent_of_heat": 2.5}, {"branch": 2, "at": "q = (1/7, 0, 0)", "equivalent_wavevectors": 2, "frequency_cm-1": 20, "speed_km_per_s": 2.7, "lifetime_ps": 240, "percent_of_heat": 2.5}, {"branch": 2, "at": "q = (0, 1/7, 0)", "equivalent_wavevectors": 2, "frequency_cm-1": 22, "speed_km_per_s": 2.5, "lifetime_ps": 210, "percent_of_heat": 2.4}, {"branch": 1, "at": "q = (0, 0, 1/9)", "equivalent_wavevectors": 2, "frequency_cm-1": 17, "speed_km_per_s": 2.3, "lifetime_ps": 300, "percent_of_heat": 2.2}], "heat_capacity_weighted_anharmonic_linewidth_percent_of_frequency": 1.1, "cubic_forces_at_classical_thermal_displacements_percent_of_harmonic": 21, "four_phonon_percent_of_heat_carrying_phonons_scattering": 15, "tunnelling_percent_of_conductivity": 3}, "structure": {"cell": {"a": 6.709, "b": 5.802, "c": 5.372}, "sites": [["Mg", "2a", 0, 0.1748, 0], ["Mg", "4b", 0.2488, 0.6645, 0.9991], ["Hg", "2a", 0, 0.8349, 0.4976], ["O", "2a", 0, 0.2065, 0.3661], ["O", "2a", 0, 0.8409, 0.9268], ["O", "4b", 0.225, 0.3499, 0.8647]], "relaxed_in": "r²SCAN", "starting_structure": "a calculated one from the Alexandria database"}, "ground_state": {"method": "r²SCAN", "program": "dft", "energy_above_hull_meV_per_atom": 128, "magnetic_order": "none"}, "notes_on_the_results": {"notes": ["The conductivity would be 20% higher without four-phonon scattering, and 1% lower in the relaxation-time approximation.", "Our own correction for the longest sound waves, which phono3py's mesh samples poorly, gives 15% of the conductivity.", "The grains' walls are taken to scatter every phonon. The conductivity in grains includes 0.33 W/(m K) of tunnelling, which was calculated again with the walls' scattering added to the modes' widths. The values by axis within one grain include tunnelling.", "By the fitted force constants, the lowest optical mode at Γ is 55 cm⁻¹, moving the atoms mostly along a, with 92% of its kinetic energy on Hg; and the lowest mode of the waves that double the cell, at q = (0, 1/2, 0), is 41 cm⁻¹, moving the atoms mostly along a, with 85% of its kinetic energy on Hg. A mode can be low because its atoms are heavy, so these shares needn't show which atom is held most loosely.", "A separate calculation of its harmonic spectrum, by frozen waves, found no imaginary mode at its own wavevectors."]}, "run_times": {"this_property": ["Drawing of randomly displaced supercells: 2 s on 4 vCPUs (AMD EPYC).", "r²SCAN single point, 80 runs: from 8 s (80 atoms, 4 k-points) to 31 s (80 atoms, 18 k-points) on 16 vCPUs, summing to 18 min.", "r²SCAN single point, 10 runs (48 atoms): from 19 s (2×2×2 k-mesh) to 24 s (9 k-points) on 4 vCPUs (AMD EPYC), summing to 3.5 min.", "r²SCAN DFPT permittivity and Born charges with their ground state (16 atoms, 72 k-points, further k-points of its own for the field's response): 66 s on 16 vCPUs (AMD EPYC).", "phono3py and FourPhonon, phonon Boltzmann transport with three-phonon scattering and randomly sampled four-phonon processes, after a fit of force constants to given forces (16 atoms, 441 three-phonon q-points): 3.9 min on 16 vCPUs (AMD EPYC).", "Together these used 6.3 vCPU-hours."]}}